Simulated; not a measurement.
{"formula": "MgMnTaO6", "space_group": "P4_2nm", "property": "magnetocrystalline anisotropy and orbital moments", "method": {"name": "r²SCAN with spin–orbit coupling, by second variation with a local stand-in for r²SCAN's exchange–correlation kernel in the spins' response", "program": "dft", "known_error": "On 20 ferromagnetic metals in our tests, given their measured structures and orders, it had the measured easy direction for 15 and the anisotropy constant within a factor of two for 10, but another order can reverse its sign."}, "notes": ["These values belong to the calculated collinear order, which may well not be the real one, and another order would have others.", "The finest k-mesh has 1,728 points, with 112 empty bands and a smearing of 0.1 eV.", "An element's sites are numbered as they come in the structure.", "The remaining notes are on the crystal's structure and ground state.", "r²SCAN+U can choose the wrong magnetic order, or give one to a crystal that really has none."], "caution": "The crystal's structure or ground state is in some doubt; see the notes after the results.", "structure": {"cell": {"a": 4.602, "c": 9.025}, "sites": [["Mg", "2a", 0, 0, 0], ["Mn", "2a", 0, 0, 0.331], ["Ta", "2a", 0, 0, 0.6588], ["O", "4c", 0.1891, 0.1891, 0.4909], ["O", "4c", 0.1993, 0.1993, 0.1795], ["O", "4c", 0.2127, 0.2127, 0.8223]], "relaxed_in": "r²SCAN+U (U = 1.7 eV on Mn)", "starting_structure": "a calculated one from the Alexandria database"}, "values": {"anisotropy_constant_MJ_per_m3": null}, "ground_state": {"method": "r²SCAN+U", "program": "dft", "energy_above_hull_meV_per_atom": 144, "magnetic_order": "ferromagnetic", "kind_of_order_is_decided_in_this_method": false}, "notes_on_the_results": {"notes": ["None of the figures below is given as a value, since it is an oxide or a halide that comes out as a metal, which is often false and then spoils the anisotropy.", "Spin–orbit coupling is added to the collinear state by second variation. In r²SCAN the spin moments within atomic spheres are Mn 2.32, O2 −0.09, O3 −0.24 μB. This calculation leaves out the U, so its moments and gap differ from the ground state's. The net spin moment gives μ₀M = 0.24 T.", "The spins come out lying in the plane at right angles to c. Along c they cost 0.066 meV per magnetic atom more, so K = −0.111 MJ/m³, to within about 0.006 from the k-points and their smearing.", "Orbital moments within atomic spheres, in second variation, with the spins along c and then along a, and positive where parallel to the atom's spin: Mn −0.020 and −0.024; Ta −0.004 and −0.004 μB.", "The remaining notes are on the crystal's structure and ground state.", "The magnetic order is undecided, since the lowest states are too close to rank with confidence.", "The crystal comes out as a metal with its U, which suits insulators: a U favours moments, and an order of charges or orbitals that would open a gap can be missed."]}, "run_times": {"this_property": ["r²SCAN single point with force-theorem magnetic anisotropy, 2 runs (18 atoms, 216 k-points, spin-polarised): 58 s and 3.2 min (1,728-point k-mesh for the non-self-consistent bands) on 16 vCPUs (AMD EPYC).", "pymatgen, Ewald sums of magnetic dipoles: 1 s on 4 vCPUs (AMD EPYC).", "Together these used 67 vCPU-minutes."]}}